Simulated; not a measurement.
{"formula": "BiAlO3", "space_group": "R-3c", "property": "band gap", "method": {"name": "HSE06, without phonons or spin–orbit coupling, but for the values that name the coupling", "program": "dft", "known_error": "In our tests on 56 compounds of Tl, Pb or Bi, HSE06 without spin–orbit coupling missed the measured gap by 0.5 eV on average, and was usually too wide."}, "notes": ["HSE06's band edges were sought on its k-mesh, at points where the ground state's bands lie at or near their edges, and where its own levels pointed to a narrower gap. So a place that symmetry doesn't fix is usually taken from those bands, and is only rough.", "The change that spin–orbit coupling makes to the gap is from HSE06 made self-consistent with it.", "In our tests on 16 gaps under 4 eV, HSE06 with the coupling was 0.2 eV narrower than measured on average, and it can be 1 eV narrower in an ionic crystal.", "Coordinates of k are in the reciprocal axes of the conventional cell."], "caution": "The crystal's structure or ground state is in some doubt; see the notes after the results.", "values": {"band_gap_eV": 3.57, "gap_type": "indirect", "valence_top_at": "near k = (0, 0.28, 1.16)", "conduction_bottom_at": "zone-boundary point k = (0, 0.5, 1)", "least_direct_gap_eV": 3.69, "least_direct_gap_at": "zone-boundary point k = (0, 0.5, 1)", "band_gap_with_spin_orbit_eV": 3.04, "least_direct_gap_with_spin_orbit_eV": 3.14}, "structure": {"cell": {"a": 5.361, "c": 12.957}, "sites": [["Bi", "6a", 0, 0, 0.25], ["Al", "6b", 0, 0, 0], ["O", "18e", 0.4424, 0, 0.25]], "relaxed_in": "r²SCAN", "starting_structure": "a calculated one from the Open Quantum Materials Database"}, "ground_state": {"method": "r²SCAN", "program": "dft", "energy_above_hull_meV_per_atom": 83, "band_gap_eV": 2.98, "band_gap_with_spin_orbit_eV": 2.45, "magnetic_order": "none"}, "notes_on_the_results": {"notes": ["The remaining notes are on the crystal's structure and ground state.", "Another structure of this formula, one built by analogy with a form of BiGaO₃, in space group Pcca, lies 37 meV per atom below the crystal.", "Another structure of this formula, a measured one (COD 4002369) in space group R3c, lies 30 meV per atom below the crystal."]}, "run_times": {"this_property": ["HSE06 single point with band energies, 2 runs (10 atoms, bands at 3 k-points): 11 s (50 k-points) and 13 s (108 k-points) on 16 vCPUs (AMD EPYC).", "HSE06+SOC single point with band energies (10 atoms, 50 k-points, bands at 3 k-points): 85 s on 16 vCPUs (AMD EPYC).", "Together these used 29 vCPU-minutes."]}}